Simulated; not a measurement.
{"title": "Sn dissolved in MoSi₂", "series": ["Guests in MoSi₂, between the sites", "Guests in MoSi₂, on the Mo site", "Guests in MoSi₂, on the Si site", "Sn in silicides, between the sites", "Sn in silicides, on a metal's site", "Sn in silicides, on a non-metal's site"], "method": "Plane-wave PAW DFT in our DFT code, in a neutral periodic cell of the ideal crystal, of fixed size, at 0 K, with no zero-point energy or spin–orbit coupling. The learned potential PET-OMat-S 1.0 proposed starting structures, and gives none of the values. r²SCAN relaxed them with quicker settings: a 2×2×2 k-mesh, a smearing of 0.2 eV, coarser grids, larger cores for a host's late metals, and plane waves that fade out around 390 eV. r²SCAN's energies are single points at those structures, on a 5×5×5 mesh (interpolated from a coarser one) with that cutoff at 450 eV and a search for lower electronic and magnetic states, and are extrapolated from a smearing of 0.1 eV to none. PBEsol, RPBE and optB86b-vdW gave single points on the coarse mesh, with spin only where r²SCAN has moments and with those structures stretched to each one's own lattice, and take r²SCAN's correction for the mesh.", "definitions": "A solution energy is that of putting one guest atom in the crystal, and is positive where that costs energy. The guest comes from white (β) Sn. A removed host atom goes to a reservoir at either of two limits. Each is where the host meets that pure element (body-centred cubic Mo; diamond-cubic Si) or, if that comes first, where the other element's vacancies cost nothing. Each method has its own limits, which are named as in r²SCAN. These are outer bounds, which ignore antisites, the host's other compounds and any that the guest would form. A relaxation volume is by how much the defect would swell the crystal at a fixed shape (which the bulk modulus also assumes), from the cell's pressure. The strain energy is roughly what that swelling would take off the solution energy, and hasn't been taken off. A route's highest saddle includes the making of any vacancy, and so is its activation energy in equilibrium, along its easiest direction. Routes and sites that aren't listed aren't compared, and may be lower.", "known_errors": "These solution energies haven't been checked against measurements. Interstitials' barriers in compounds haven't been checked against measurements. In compounds, activation energies were on average 51% off the measured ones, and 9 of 10 were too high. That misses our mark for the values. In tests, a final mesh 1.6 times as dense moved 9 solution energies by 0.03 eV on average (0.9% of their size, and 0.06 eV at most). Cells of twice the size moved 15 solution energies by 0.05 eV on average (1.4% of their size, and 0.19 eV at most). VASP in our DFT code's place moved 9 solution energies by 0.01 eV on average (0.3% of their size, and 0.03 eV at most).", "doubts": ["Some of these results are doubtful; see the notes after them."], "host": {"name": "MoSi₂", "structure": "tetragonal MoSi₂ type", "space_group": "I4/mmm (139)", "r²SCAN lattice constants, Å": [3.202, 3.202, 7.819], "r²SCAN bulk modulus, GPa": 219, "supercell": "192 sites, at least 15.01 Å from their images", "formation energy, eV per atom": {"r²SCAN": -0.47, "PBEsol": -0.6, "RPBE": -0.46, "optB86b-vdW": -0.46}, "r²SCAN mean Bader charges, e": {"Mo": 0.15, "Si": -0.08}, "r²SCAN chemical potentials, in eV from the pure elements'": {"Mo-rich": {"Mo": 0.0, "Si": -0.71}, "Si-rich": {"Mo": -1.41, "Si": 0.0}}}, "sites": {"on the Mo site": {"solution energy, eV": {"against pure Mo": {"r²SCAN": 6.41, "PBEsol": 5.94, "RPBE": 5.89, "optB86b-vdW": 5.87}, "Mo-rich": {"r²SCAN": 6.41, "PBEsol": 5.94, "RPBE": 5.89, "optB86b-vdW": 5.87}, "Si-rich": {"r²SCAN": 5.0, "PBEsol": 4.14, "RPBE": 4.51, "optB86b-vdW": 4.49}}, "agreement": "r²SCAN, PBEsol, RPBE and optB86b-vdW put its value against pure Mo from 5.87 to 6.41 eV, a spread of 8% of r²SCAN's value.", "in r²SCAN": {"guest's nearest atoms' distances, Å": {"Si": [2.74, 2.74, 2.77, 2.77, 2.78, 2.78, 2.78, 2.78, 2.78, 2.78], "Mo": [3.18, 3.19, 3.2, 3.2]}, "guest's Bader charge, e": 0.4, "guest's Bader volume, Å³": 16.5, "guest's moment, μB": 0.0, "relaxation volume, Å³": 11.5, "those distances in the perfect crystal, Å": {"Si": [2.6, 2.6, 2.6, 2.6, 2.6, 2.6, 2.6, 2.6, 2.62, 2.62], "Mo": [3.2, 3.2, 3.2, 3.2]}, "guest's distance from the site, Å": 0.01, "largest move of a host atom, Å": 0.19, "strain energy of the fixed cell, eV": 0.04, "atoms around the guest (x y z from it, Å)": "Si 0.01 0.01 2.74; Si 0.01 0.01 -2.74; Si -1.72 -1.72 -1.33; Si -1.72 -1.72 1.33; Si 1.73 -1.72 -1.33; Si 1.73 -1.72 1.33; Si -1.72 1.74 1.33; Si -1.72 1.74 -1.33; Si 1.73 1.73 -1.32; Si 1.73 1.73 1.32; Mo 0.01 -3.18 0.00; Mo -3.19 0.01 0.00; Mo 3.20 0.01 0.00; Mo 0.01 3.20 0.00"}}, "on the Si site": {"solution energy, eV": {"against pure Si": {"PBEsol": 2.1, "RPBE": 2.05, "optB86b-vdW": 1.95}, "Mo-rich": {"r²SCAN": 1.31, "PBEsol": 1.2, "RPBE": 1.36, "optB86b-vdW": 1.26}, "Si-rich": {"PBEsol": 2.1, "RPBE": 2.05, "optB86b-vdW": 1.95}}, "in r²SCAN": {"guest's nearest atoms' distances, Å": {"Mo": [2.66, 2.7, 2.7, 2.7, 2.7], "Si": [2.68, 2.7, 2.7, 2.7, 2.7, 3.21, 3.21, 3.21, 3.21]}, "guest's Bader charge, e": 0.24, "guest's Bader volume, Å³": 15.2, "guest's moment, μB": 0.0, "relaxation volume, Å³": 9.5, "those distances in the perfect crystal, Å": {"Si": [2.58, 2.63, 2.63, 2.63, 2.63, 3.2, 3.2, 3.2, 3.2], "Mo": [2.6, 2.6, 2.6, 2.6, 2.62]}, "guest's distance from the site, Å": 0.04, "largest move of a host atom, Å": 0.09, "strain energy of the fixed cell, eV": 0.02, "atoms around the guest (x y z from it, Å)": "Mo 0.00 0.00 2.66; Si 0.00 0.00 -2.68; Si 1.66 -1.66 1.33; Si -1.66 -1.66 1.33; Si -1.66 1.66 1.33; Si 1.66 1.66 1.33; Mo 1.64 1.64 -1.37; Mo 1.64 -1.64 -1.37; Mo -1.64 -1.64 -1.37; Mo -1.64 1.64 -1.37; Si 3.21 0.00 -0.05; Si -3.21 0.00 -0.05; Si 0.00 3.21 -0.05; Si 0.00 -3.21 -0.05"}}, "added, as an interstitial": {"solution energy, eV": {"r²SCAN": 7.1, "PBEsol": 7.0, "RPBE": 6.85, "optB86b-vdW": 6.76}, "in r²SCAN": {"form": "The guest is on a site of Si, 0.01 Å from its centre. An atom of Si (3.5 Å from the guest) lies off the sites, 2.2 Å from an atom of Si.", "guest's nearest atoms' distances, Å": {"Mo": [2.69, 2.72, 2.72], "Si": [2.72, 2.72, 2.74, 3.21, 3.21, 3.21, 3.24]}, "guest's moment, μB": 0.0, "relaxation volume, Å³": 28.0, "atoms around the guest (x y z from it, Å)": "Mo 0.01 0.00 2.69; Si -1.65 -1.66 1.38; Si -1.65 1.66 1.38; Mo -1.66 1.68 -1.34; Mo -1.66 -1.68 -1.34; Mo 1.69 1.68 -1.31; Mo 1.69 -1.68 -1.31; Si 1.67 1.66 1.38; Si 1.67 -1.66 1.38; Si 0.64 0.00 -2.66; Si 0.01 3.21 0.01; Si 0.01 -3.21 0.00; Si -3.21 0.00 0.01; Si 3.24 0.00 0.02", "strain energy of the fixed cell, eV": 0.21}}}, "notes_on_the_results": {"doubts": ["The route as an interstitial has doubts, which its own record lists.", "The route by Si vacancies has doubts, which its own record lists."]}, "run_times": ["r²SCAN relaxation of the perfect supercell, in our DFT code (192 atoms): 129 s on 16 vCPUs (AMD EPYC).", "r²SCAN single points at the full cutoff, on the fine mesh with a search for lower electronic states, and on the coarse mesh, in our DFT code, 5 runs (192 to 193 atoms): 593 to 3,065 s each on 32 vCPUs (AMD EPYC, Intel Xeon).", "single points in PBEsol, RPBE, optB86b-vdW, in our DFT code, 3 runs (192 atoms): 216 to 595 s each on 8 vCPUs (AMD EPYC, Intel Xeon).", "relaxations of a reference crystal or molecule in each functional, in our DFT code, 8 runs (1 to 8 atoms): 5 to 59 s each on 8 vCPUs (AMD EPYC).", "a search for single sites' forms with the learned potential PET-OMat-S 1.0, which only proposes structures, 2 runs (192 atoms): 80 to 117 s each on 4 vCPUs (AMD EPYC).", "r²SCAN relaxations of one site, in our DFT code, 2 runs (192 atoms): 145 to 147 s each on 8 vCPUs (AMD EPYC).", "a search for forms and paths with the learned potential PET-OMat-S 1.0, which only proposes structures, 2 runs (193 atoms): 1,366 to 3,402 s each on 8 vCPUs (AMD EPYC, Intel Xeon).", "a stretch of the search for the lowest path, which is many r²SCAN relaxations and elastic bands, in our DFT code, 9 runs (193 atoms): 2,613 to 5,621 s each on 16 vCPUs (AMD EPYC, Intel Xeon).", "a stretch of the search for the lowest path, which is many r²SCAN relaxations and elastic bands, in our DFT code (193 atoms): 551 s on one H100.", "r²SCAN single points at the full cutoff, on the fine mesh with a search for lower electronic states, and on the coarse mesh, in our DFT code (193 atoms): 62 s on one H100.", "single points in PBEsol, RPBE, optB86b-vdW, in our DFT code (193 atoms): 31 s on one H100."]}